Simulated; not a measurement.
{"formula": "LaY2Mg3Rh2Pt", "space_group": "Amm2", "property": "optical response and colour of a metal", "method": {"name": "r²SCAN", "program": "dft", "known_error": "In our tests on 21 metals, its reflectance near 633 nm missed the measured one by 4 percentage points in the median, but by 19 to 28 in copper, TiN and AuAl₂, and in an earlier test by 38 in VN."}, "notes": ["The spectrum is that of independent particles, without local fields or spin–orbit coupling. The free electrons' damping isn't calculated, but taken as 0.1 eV. The transitions between bands are smeared by 0.1 eV, and their lifetimes, which would smooth peaks and dips, are left out.", "A reflectance is a flat surface's at normal incidence, and the colour is that of its mirror reflection in daylight. They and ε are means over polarisations. The film is free-standing and has that mean ε, and the sunlight is AM1.5G. The sphere is far smaller than the wavelength, and a value for a range is a mean over photon energy.", "r²SCAN misplaces the f levels of La, so the transitions from or to them are unreliable.", "The lowest plasmon is taken as the first energy at which ε₁ rises through zero with an ε₂ under 2, or under 5 if that zero is sharp. The strongest peak of energy loss can lie far higher. Over 8 eV ε₁ often grazes zero, so the plasmon can be many eV wide, and another zero could have counted. Its energy hasn't been tested against measurement."], "structure": {"cell": {"a": 4.057, "b": 12.666, "c": 7.511}, "sites": [["La", "2a", 0, 0, 0], ["Y", "4d", 0, 0.207, 0.3745], ["Mg", "2b", 0.5, 0, 0.3425], ["Mg", "4e", 0.5, 0.1244, 0.6958], ["Rh", "4e", 0.5, 0.1668, 0.0763], ["Pt", "2a", 0, 0, 0.5717]], "relaxed_in": "r²SCAN", "starting_structure": "a calculated one from the Open Quantum Materials Database"}, "values": {"unscreened_plasma_energy_of_free_electrons_eV": 2.95, "least_unscreened_plasma_energy_over_polarisations_eV": 2.52, "polarisation_of_plasmon_and_onset": "along a", "lowest_plasmon_eV": 11.71, "interband_onset_eV": null, "reflectance_percent": {"450 nm": 55, "550 nm": 57, "633 nm": 57, "650 nm": 58}, "permittivity_at_633_nm": {"ε1": -3.0, "ε2": 19}, "interband_ε2": {"0.5 eV": 77, "0.75 eV": 52, "1 eV": 41, "1.25 eV": 36, "1.5 eV": 24, "2 eV": 19, "3 eV": 12, "5 eV": 5.7}, "plasmonic_quality_−ε1/ε2_at_633_nm": 0.16, "colour_CIELAB": {"L*": 80, "a*": -1, "b*": 2, "C*": 2}, "sunlight_absorbed_by_an_opaque_piece_percent": 39, "daylight_through_a_10_nm_film_percent": 24, "width_of_hyperbolic_range_eV": 0.0, "absorption_of_a_small_sphere_in_water_um2_per_um3": {"400 to 700 nm": 18, "700 to 1350 nm": 5.1}, "mean_interband_ε2_from_800_to_2500_nm": 43}, "ground_state": {"method": "r²SCAN", "program": "dft", "energy_above_hull_meV_per_atom": 8, "magnetic_order": "none"}, "notes_on_the_results": {"notes": ["The free electrons' plasma energy is 2.95 eV (3.6 along a, 2.5 along b and 2.6 along c). The plasmon is given for light polarised along a, where the crystal conducts best. That polarisation's ε₁ first rises through zero at 1.25 eV, but with an ε₂ of 22 that is too damped to count as a plasmon. The lowest zero that is sharp, or has little loss, is the plasmon at 11.71 eV.", "For light polarised along a, the ε₂ of the transitions between bands is already over 1 at 0.3 eV, the lowest energy that is looked at, so no onset is given. A clear window, in which it stays under 1 just above the plasmon, is looked for only where the plasmon lies under 5 eV.", "At 633 nm, by axis, ε is 2.1 + 25i along a, −7.5 + 19i along b and −3.6 + 14i along c. Depending on the polarisation, it reflects 56% along a, 62% along b and 54% along c, a contrast of 8 points.", "The absorption of a small sphere of it in water has no strong, clear peak between 0.5 and 5 eV, but rises to 90 μm² per μm³ by 5 eV. The sphere's plasmon needs ε₁ near −3.5 and a small ε₂.", "From 1.25 eV to 2.24 eV, ε₁ is negative for one polarisation and positive for another, and that is the widest of several such stretches. But to count as hyperbolic it has to be larger in size than ε₂ in both, and no such range is 0.05 eV wide. Within that stretch it comes nearest at 1.76 eV, where ε is 6.2 + 22i along a, −7.8 + 24i along b and −7.0 + 15i along c."]}, "run_times": {"this_property": ["r²SCAN single point with independent-particle optics (9 atoms, 324 k-points, 152 bands, k·p interpolation between the k-points): 3.3 min on 4 vCPUs (AMD EPYC)."]}}